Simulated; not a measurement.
{"formula": "Rb2(OH)Br", "space_group": "P2_1/m", "property": "point defect", "of": {"defect": "C on O's site"}, "method": {"name": "r²SCAN+rVV10 supercell at one k-point, searched from several starting structures in PBEsol, corrected for its size, and set against HSE06's band edges", "program": "VASP 6.6.1, with our DFT code for the band edges and the permittivity, and pydefect 0.10.1 for the correction", "known_error": "Twenty-four acceptors' levels were 0.26 eV from measured ones on average, and mostly too deep; formation energies were 0.5 eV off for Schottky and Frenkel pairs, nearly all in halides, and a like calculation of neutral oxygen vacancies was 0.8 eV off."}, "notes": ["Charges from +4 to −2 were calculated, in a supercell of 50 atoms whose images lie 10.3 Å apart. There, at one mean-value k-point, away from Γ, VASP relaxed 28 defect structures with PBEsol, and then, with r²SCAN+rVV10, the best at each charge that the defect held. A relaxation stops, often at its first step in the second functional, once it is predicted to gain under 4 meV more in the first or 8 meV in the second, and that gain is counted. One that runs out of steps may have up to 50 meV left. The size correction (after Kumagai and Oba) uses a static permittivity of 4.9 to 6.2 by axis.", "Only the nearest neighbours are listed, so longer bonds may be left out.", "The remaining notes are on the crystal's structure and ground state.", "The gap in r²SCAN+rVV10 is typically 20 to 30% too narrow, by our tests."], "caution": "Some of these results are doubtful; see the notes after them.", "structure": {"cell": {"a": 6.848, "b": 4.43, "c": 8.845, "beta": 108.38}, "sites": [["Rb", "2e", 0.207, 0.25, 0.3831], ["Rb", "2e", 0.2175, 0.25, 0.9643], ["O", "2e", 0.808, 0.25, 0.8291], ["H", "2e", 0.6595, 0.25, 0.7886], ["Br", "2e", 0.6764, 0.25, 0.3016]], "relaxed_in": "r²SCAN+rVV10", "starting_structure": "a calculated one from the Materials Project"}, "values": {"stable_charges": null, "transition_levels": null, "formation_energy_with_fermi_level_at_valence_band_top_eV": null, "formation_energy_with_fermi_level_in_mid_gap_eV": null}, "ground_state": {"method": "r²SCAN+rVV10", "program": "our DFT code", "energy_above_hull_meV_per_atom": 9, "magnetic_order": "none"}, "notes_on_the_results": {"notes": ["The band edges are HSE06's, by our DFT code, 5.0 eV apart. Aligned by the mean electrostatic potential, HSE06's valence-band top lies 0.76 eV below r²SCAN+rVV10's, and its conduction-band bottom 0.30 eV above r²SCAN+rVV10's, whose gap is 3.99 eV with the supercell's settings. Unless it is said below, a deep level stays put while those edges move, so its depth changes by that edge's shift.", "The defect's levels aren't settled, since at a charge of +4 and +2 a run didn't finish or didn't settle.", "The study goes on without counting those runs of the defect, so none of the numbers below is settled. That leaves no calculated state at a charge of +4, though one there may be stable. It may lie far lower, so any formation energy below may be far too high, and any charge beyond those that were calculated is a guess. As the Fermi level rises through the gap, the defect's charge goes from +3 to +2, then +1, then 0, then −1. (+3/+2) lies 0.39 eV above the valence-band top and 4.66 eV below the conduction-band bottom. (+2/+1) lies 1.67 eV above the valence-band top and 3.38 eV below the conduction-band bottom. (+1/0) lies 2.02 eV above the valence-band top and 3.03 eV below the conduction-band bottom. (0/−1) lies 4.84 eV above the valence-band top and 0.21 eV below the conduction-band bottom.", "At a charge of −1, with one unpaired electron and 58% of the atoms' spin on one C, it has 1 H at 1.17 Å and 1 O at 1.37 Å, where O had 1 H at 0.97 Å, and lies 1.0 Å off the site, and one O atom has moved 3.8 Å towards the defect's site. At a charge of 0, it has 1 H at 1.16 Å and 1 O at 1.28 Å, where O had 1 H at 0.97 Å, and lies 1.1 Å off the site, and one O atom has moved 3.8 Å towards the defect's site. At a charge of +1, with one unpaired electron and 80% of the atoms' spin on one C and one O, it has 1 H at 1.11 Å and 1 O at 1.23 Å, where O had 1 H at 0.97 Å, and lies 1.4 Å off the site, and one O atom has moved 4.0 Å towards the defect's site. At a charge of +2, it has 1 H at 1.18 Å and 1 O at 1.25 Å, where O had 1 H at 0.97 Å, and lies 1.0 Å off the site, and one H atom has moved 2.1 Å off its site. At a charge of +3, with one unpaired electron and 79% of the atoms' spin on one C and one O, it has 1 H at 1.13 Å and 1 O at 1.19 Å, where O had 1 H at 0.97 Å, and lies 0.8 Å off the site, and one O atom has moved 2.2 Å towards the defect's site.", "Formation energy, not settled: 3.86 eV with the Fermi level in mid-gap (−0.22 eV at the valence-band top and 3.65 eV at the conduction-band bottom), under the conditions of growth that favour the defect most, with chemical potentials, counted from the elements at 0 K, of −0.62 eV for C and −3.66 eV for O, in equilibrium with H₂ gas at 1000 K and 1 bar, elemental Rb, solid RbOH from the Materials Project and solid Rb₂CO₃ from the Materials Project. Where the energy is below zero, the defect would form until it had moved the Fermi level. These energies put the crystal 9 meV per atom above its competing phases of other formulas, which is within the functional's error, so it is taken as level with them, which narrows the chemical potentials' range or fixes them.", "At a charge of +1 the defect can capture an electron from the conduction-band bottom, which frees 3.03 eV. Its luminescence isn't settled, since its levels aren't, so these numbers are only for information. The atoms then move, by 7.2 amu^½ Å in mass-weighted distance, and give 1.74 eV to phonons, so the emission peaks at 1.29 eV. Of that relaxation, 0.40 eV is the correction for the cell's size, mostly for the ions' polarisation beyond it. The motion and its forces are only those within the cell. By the forces that set off that motion, the phonons' mean energy is 98 meV, and so the Huang–Rhys factor is 18. That makes the band 0.97 eV wide at half its height in the cold, and 1.00 eV at 300 K. The two states' parabolas cross 0.24 eV up, which is the classical barrier to capture without light. Any error in HSE06's gap passes into these energies.", "At a charge of +4, +3 and +2 at least one starting structure didn't settle, or rearranged the whole cell, and is left out."]}, "run_times": {"this_property": ["Our DFT code, r²SCAN single point, 2 runs (10 atoms): 7 s (36 k-points) and 13 s (144 k-points) on 4 vCPUs (AMD EPYC).", "Our DFT code, r²SCAN single point with band energies (10 atoms, 36 k-points, bands at 96 k-points): 9 s on 16 vCPUs (AMD EPYC).", "Our DFT code, r²SCAN single point with band energies (10 atoms, 36 k-points, bands at 37 k-points): 7 s on 4 vCPUs (AMD EPYC).", "Our DFT code, HSE06 single point with band energies (10 atoms, 30 k-points, bands at 3 k-points): 73 s on 16 vCPUs (Intel Xeon).", "Our DFT code, r²SCAN single point with band energies (10 atoms, 80 k-points, bands at 4 k-points): 9 s on 4 vCPUs (Intel Xeon).", "Our DFT code, r²SCAN DFPT Γ-point phonons, permittivity and Born charges with their ground state (10 atoms, 36 k-points, further k-points of its own for the field's response): 23 s on 16 vCPUs (Intel Xeon).", "pydefect, finite-size charge corrections, 22 runs: 2 to 4 s each on 4 vCPUs (AMD EPYC), summing to 58 s.", "Its runs, timed or not, include those on the perfect crystal, and any on an element, but not those behind its hull of competing phases."]}}